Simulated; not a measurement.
{"formula": "Y2NbFeSi2", "space_group": "P-4m2", "property": "plasma frequency and Fermi velocity", "method": {"name": "r²SCAN", "program": "The DFT code and BoltzTraP2 26.3.1", "known_error": "In our tests on 28 metals, its plasma frequencies missed the measured ones by 13% in the median and were mostly too high, most of all in the magnets Fe and FeSn, at 1.7 and 2.6 times the measured."}, "notes": ["BoltzTraP2 interpolated the bands from 175 irreducible k-points. The sums over the Fermi surface are at 300 K, without spin–orbit coupling. The plasma frequency is Drude's, unscreened. All electrons are taken to have one mean free path λ, which isn't calculated. Correlations that make electrons heavier are left out.", "These are the figures of the magnetic order that is given, and can change much with that order.", "The remaining notes are on the crystal's structure and ground state.", "r²SCAN puts the magnetic metals Cr, Fe and Co too low in energy beside many of their compounds, so one that has been made can seem unstable, most of all where that element is among its competing phases.", "r²SCAN can give a metal moments that are too large, or that the real one lacks, and can choose the wrong order."], "caution": "The crystal's structure or ground state is in some doubt; see the notes after the results.", "structure": {"cell": {"a": 3.963, "c": 7.515}, "sites": [["Y", "2g", 0, 0.5, 0.3487], ["Nb", "1a", 0, 0, 0], ["Fe", "1b", 0.5, 0.5, 0], ["Si", "2g", 0, 0.5, 0.7754]], "relaxed_in": "r²SCAN", "starting_structure": "a calculated one from the Open Quantum Materials Database"}, "values": {"plasma_frequency_eV": 2.61, "rms_fermi_velocity_1e5_m_per_s": 2.91, "resistivity_times_mean_free_path_1e-16_ohm_m2": 22.4, "spin_polarisation_of_current_percent": -6}, "ground_state": {"method": "r²SCAN", "program": "dft", "energy_above_hull_meV_per_atom": 76, "magnetic_order": "ferromagnetic", "kind_of_order_is_decided_in_this_method": false}, "notes_on_the_results": {"notes": ["The resistivity times λ is 22.7 × 10⁻¹⁶ Ω m² in the ab plane and 21.8 along c, with a harmonic mean of 22.4.", "The mean plasma frequency is 1.79 eV for the majority spin and 1.90 eV for the minority spin, which add in squares. In these sums the two spins have 0.35 and 0.26 states per eV and atom, with root-mean-square velocities of 2.63 and 3.25 × 10⁵ m/s. With one relaxation time, the current's spin polarisation is 6%, in favour of the minority spin.", "The remaining notes are on the crystal's structure and ground state.", "The magnetic order is undecided, since an order that lay near or below parallel spins in rougher runs has no final run on this structure."]}, "run_times": {"this_property": ["r²SCAN single point with band energies, 3 runs (6 atoms, 810 k-points, spin-polarised): from 8 s (bands at 72 k-points) to 12 s (bands at 320 k-points) on 16 vCPUs (AMD EPYC), summing to 30 s.", "BoltzTraP2, band interpolation and Boltzmann transport, 2 runs (6 atoms, 7 bands): 4 s (72 irreducible k-points) and 4 s (175 irreducible k-points) on 4 vCPUs (AMD EPYC).", "Together these used 8.5 vCPU-minutes."]}}